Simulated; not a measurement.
{"series": "A free film of polar orthorhombic (Pca2₁) Hf0.5Zr0.5O2 with (101) faces, 8 layers of cations thick, at its crystal's own lattice, with n × (O replaced by 2 F) on each face of the cell", "what_changes": "the number n", "about": "These values are gathered from the members' own records, and the series may have further members that aren't given here. A pair of members is compared in the methods that have both. The methods disagree on it if two put it in opposite orders, each by more than any stated margin, and it's otherwise too close to tell if one is within that margin. Signs are counted likewise. A percentage is null where the mean size is within the margin. Agreement between methods doesn't show that they're right.", "quantities": [{"quantity": "the film's energy over the compound's usual crystal, against free HF and H2O at 0 K, in meV per cation", "methods_and_checks": ["Single points, in VASP unless another code is named, on r²SCAN+rVV10 structures that the learned potential PET-MAD searched, at 0 K with static nuclei. One-shot HSE06 is HSE06's energy and levels on r²SCAN+rVV10's orbitals, without self-consistency. It hasn't been checked against measurements. A search with twice the effort, from another seed, found a lower form, by over 0.02 J/m², in 3 of 34 films with an ending or moved ions that keep their phase. The largest gain was 0.09 J/m², or 8% of their mean surface energy. The records give the forms so found, but a film with no such start may have missed as much."], "members": [{"member": "n = 1", "note": "A film that we count as having left this phase is 0.17 J/m² lower in r²SCAN+rVV10. Its faces have over 11 μC/cm² of uncancelled charge. Any faces with which it leaves its phase are passed over, so its faces needn't be those that it has at other thicknesses. The bare film that its change counts from is only metastable, 0.21 J/m² over one that has left the phase, in r²SCAN+rVV10.", "r²SCAN+rVV10": 255.8, "r²SCAN": 203.3, "PBEsol": 202.2, "LDA": 231.7, "one-shot HSE06": 188.2, "HSE06": 186.6}, {"member": "n = 2", "note": "A film that we count as having left this phase is 0.17 J/m² lower in r²SCAN+rVV10. Its faces have over 11 μC/cm² of uncancelled charge. Any faces with which it leaves its phase are passed over, so its faces needn't be those that it has at other thicknesses. The bare film that its change counts from is only metastable, 0.21 J/m² over one that has left the phase, in r²SCAN+rVV10.", "r²SCAN+rVV10": -10.5, "r²SCAN": -53.2, "PBEsol": -23.9, "LDA": -28.7, "one-shot HSE06": -42.4}, {"member": "n = 3", "note": "A film that we count as having left this phase is 0.04 J/m² lower in r²SCAN+rVV10. Its faces have over 11 μC/cm² of uncancelled charge. It lies on another cut of the crystal than the one that breaks the fewest bonds, on which it ended higher or left its phase. Its cut leaves part of a rumpled layer on each face, so each of its layers here joins parts of two. Like films may lie on either cut, and a difference between them can be mainly due to that. The bare film that its change counts from lies on another cut of the crystal, so that change includes rearranging the film from one cut to the other. The bare film that its change counts from is only metastable, 0.21 J/m² over one that has left the phase, in r²SCAN+rVV10.", "r²SCAN+rVV10": -231.4, "r²SCAN": -266.2, "PBEsol": -202.2, "LDA": -244.6, "one-shot HSE06": -218.8}], "agreement": {"margin": 3.0, "all methods": {"on_each_member's_sign": {"agree": 3, "disagree": 0}, "on_each_pair's_order": {"agree": 3, "disagree": 0}}, "r²SCAN against r²SCAN+rVV10": {"on_each_member's_sign": {"agree": 3, "disagree": 0}, "on_each_pair's_order": {"agree": 3, "disagree": 0}, "mean_difference": -43.3, "mean_absolute_difference_as_percent_of_the_mean_size": 26.1, "mean_absolute_difference_in_changes_between_members_as_percent_of_their_mean_size": 3.6}, "PBEsol against r²SCAN+rVV10": {"on_each_member's_sign": {"agree": 3, "disagree": 0}, "on_each_pair's_order": {"agree": 3, "disagree": 0}, "mean_difference": -12.6, "mean_absolute_difference_as_percent_of_the_mean_size": 19.3, "mean_absolute_difference_in_changes_between_members_as_percent_of_their_mean_size": 17.0}, "LDA against r²SCAN+rVV10": {"on_each_member's_sign": {"agree": 3, "disagree": 0}, "on_each_pair's_order": {"agree": 3, "disagree": 0}, "mean_difference": -18.5, "mean_absolute_difference_as_percent_of_the_mean_size": 11.2, "mean_absolute_difference_in_changes_between_members_as_percent_of_their_mean_size": 2.2}, "one-shot HSE06 against r²SCAN+rVV10": {"on_each_member's_sign": {"agree": 3, "disagree": 0}, "on_each_pair's_order": {"agree": 3, "disagree": 0}, "mean_difference": -29.0, "mean_absolute_difference_as_percent_of_the_mean_size": 22.5, "mean_absolute_difference_in_changes_between_members_as_percent_of_their_mean_size": 16.5}}}, {"quantity": "the film's gap, in eV", "methods_and_checks": ["Single points, in VASP unless another code is named, on r²SCAN+rVV10 structures that the learned potential PET-MAD searched, at 0 K with static nuclei. One-shot HSE06 is HSE06's energy and levels on r²SCAN+rVV10's orbitals, without self-consistency. The crystals' ionisation energies in HSE06, one-shot or self-consistent, against 9 from photoemission on oxides and GaN: 7% off on average (our mark is 10%), and 3 are too large in size; the changes between them are 71% off (mark 50%), and 24 of 27 go the right way. This missed our marks. A search with twice the effort, from another seed, found a lower form, by over 0.02 J/m², in 3 of 34 films with an ending or moved ions that keep their phase. The largest gain was 0.09 J/m², or 8% of their mean surface energy. The records give the forms so found, but a film with no such start may have missed as much. One-shot gaps are wider than self-consistent ones by 10% in TiO2, 32% in CeO2, and within 5% of them in our other compounds that had both."], "members": [{"member": "n = 1", "note": "A film that we count as having left this phase is 0.17 J/m² lower in r²SCAN+rVV10. Its faces have over 11 μC/cm² of uncancelled charge. Any faces with which it leaves its phase are passed over, so its faces needn't be those that it has at other thicknesses. The bare film that its change counts from is only metastable, 0.21 J/m² over one that has left the phase, in r²SCAN+rVV10.", "r²SCAN+rVV10": 3.29, "one-shot HSE06": 4.54, "HSE06": 4.36}, {"member": "n = 2", "note": "A film that we count as having left this phase is 0.17 J/m² lower in r²SCAN+rVV10. Its faces have over 11 μC/cm² of uncancelled charge. Any faces with which it leaves its phase are passed over, so its faces needn't be those that it has at other thicknesses. The bare film that its change counts from is only metastable, 0.21 J/m² over one that has left the phase, in r²SCAN+rVV10.", "r²SCAN+rVV10": 4.08, "one-shot HSE06": 5.33}, {"member": "n = 3", "note": "A film that we count as having left this phase is 0.04 J/m² lower in r²SCAN+rVV10. Its faces have over 11 μC/cm² of uncancelled charge. It lies on another cut of the crystal than the one that breaks the fewest bonds, on which it ended higher or left its phase. Its cut leaves part of a rumpled layer on each face, so each of its layers here joins parts of two. Like films may lie on either cut, and a difference between them can be mainly due to that. The bare film that its change counts from lies on another cut of the crystal, so that change includes rearranging the film from one cut to the other. The bare film that its change counts from is only metastable, 0.21 J/m² over one that has left the phase, in r²SCAN+rVV10.", "r²SCAN+rVV10": 3.27, "one-shot HSE06": 4.54}], "agreement": {"margin": 0.05, "all methods": {"on_each_member's_sign": {"agree": 3, "disagree": 0}, "on_each_pair's_order": {"agree": 2, "disagree": 0, "too_close_to_tell": 1}}, "one-shot HSE06 against r²SCAN+rVV10": {"on_each_member's_sign": {"agree": 3, "disagree": 0}, "on_each_pair's_order": {"agree": 2, "disagree": 0, "too_close_to_tell": 1}, "mean_difference": 1.26, "mean_absolute_difference_as_percent_of_the_mean_size": 35.4, "mean_absolute_difference_in_changes_between_members_as_percent_of_their_mean_size": 2.5}}}, {"quantity": "the energy of the change from the bare film, against free HF and H2O at 0 K, in eV for each (O replaced by 2 F)", "methods_and_checks": ["Single points, in VASP unless another code is named, on r²SCAN+rVV10 structures that the learned potential PET-MAD searched, at 0 K with static nuclei. One-shot HSE06 is HSE06's energy and levels on r²SCAN+rVV10's orbitals, without self-consistency. It hasn't been checked against measurements. A search with twice the effort, from another seed, found a lower form, by over 0.02 J/m², in 3 of 34 films with an ending or moved ions that keep their phase. The largest gain was 0.09 J/m², or 8% of their mean surface energy. The records give the forms so found, but a film with no such start may have missed as much."], "members": [{"member": "n = 1", "note": "A film that we count as having left this phase is 0.17 J/m² lower in r²SCAN+rVV10. Its faces have over 11 μC/cm² of uncancelled charge. Any faces with which it leaves its phase are passed over, so its faces needn't be those that it has at other thicknesses. The bare film that its change counts from is only metastable, 0.21 J/m² over one that has left the phase, in r²SCAN+rVV10.", "r²SCAN+rVV10": -3.333, "r²SCAN": -3.292, "PBEsol": -3.031, "LDA": -3.215, "one-shot HSE06": -3.165, "HSE06": -3.164}, {"member": "n = 2", "note": "A film that we count as having left this phase is 0.17 J/m² lower in r²SCAN+rVV10. Its faces have over 11 μC/cm² of uncancelled charge. Any faces with which it leaves its phase are passed over, so its faces needn't be those that it has at other thicknesses. The bare film that its change counts from is only metastable, 0.21 J/m² over one that has left the phase, in r²SCAN+rVV10.", "r²SCAN+rVV10": -2.732, "r²SCAN": -2.672, "PBEsol": -2.42, "LDA": -2.649, "one-shot HSE06": -2.505}, {"member": "n = 3", "note": "A film that we count as having left this phase is 0.04 J/m² lower in r²SCAN+rVV10. Its faces have over 11 μC/cm² of uncancelled charge. It lies on another cut of the crystal than the one that breaks the fewest bonds, on which it ended higher or left its phase. Its cut leaves part of a rumpled layer on each face, so each of its layers here joins parts of two. Like films may lie on either cut, and a difference between them can be mainly due to that. The bare film that its change counts from lies on another cut of the crystal, so that change includes rearranging the film from one cut to the other. The bare film that its change counts from is only metastable, 0.21 J/m² over one that has left the phase, in r²SCAN+rVV10.", "r²SCAN+rVV10": -2.41, "r²SCAN": -2.349, "PBEsol": -2.089, "LDA": -2.342, "one-shot HSE06": -2.14}], "agreement": {"margin": 0.03, "all methods": {"on_each_member's_sign": {"agree": 3, "disagree": 0}, "on_each_pair's_order": {"agree": 3, "disagree": 0}}, "r²SCAN against r²SCAN+rVV10": {"on_each_member's_sign": {"agree": 3, "disagree": 0}, "on_each_pair's_order": {"agree": 3, "disagree": 0}, "mean_difference": 0.054, "mean_absolute_difference_as_percent_of_the_mean_size": 1.9, "mean_absolute_difference_in_changes_between_members_as_percent_of_their_mean_size": 2.2}, "PBEsol against r²SCAN+rVV10": {"on_each_member's_sign": {"agree": 3, "disagree": 0}, "on_each_pair's_order": {"agree": 3, "disagree": 0}, "mean_difference": 0.312, "mean_absolute_difference_as_percent_of_the_mean_size": 11.0, "mean_absolute_difference_in_changes_between_members_as_percent_of_their_mean_size": 2.1}, "LDA against r²SCAN+rVV10": {"on_each_member's_sign": {"agree": 3, "disagree": 0}, "on_each_pair's_order": {"agree": 3, "disagree": 0}, "mean_difference": 0.0897, "mean_absolute_difference_as_percent_of_the_mean_size": 3.2, "mean_absolute_difference_in_changes_between_members_as_percent_of_their_mean_size": 5.4}, "one-shot HSE06 against r²SCAN+rVV10": {"on_each_member's_sign": {"agree": 3, "disagree": 0}, "on_each_pair's_order": {"agree": 3, "disagree": 0}, "mean_difference": 0.222, "mean_absolute_difference_as_percent_of_the_mean_size": 7.8, "mean_absolute_difference_in_changes_between_members_as_percent_of_their_mean_size": 11.1}}}, {"quantity": "the vacuum's level beside the polarisation's negative face, over that beside its positive one, in eV", "methods_and_checks": ["Single points, in VASP unless another code is named, on r²SCAN+rVV10 structures that the learned potential PET-MAD searched, at 0 K with static nuclei. One-shot HSE06 is HSE06's energy and levels on r²SCAN+rVV10's orbitals, without self-consistency. It hasn't been checked against measurements. A search with twice the effort, from another seed, found a lower form, by over 0.02 J/m², in 3 of 34 films with an ending or moved ions that keep their phase. The largest gain was 0.09 J/m², or 8% of their mean surface energy. The records give the forms so found, but a film with no such start may have missed as much."], "members": [{"member": "n = 1", "note": "A film that we count as having left this phase is 0.17 J/m² lower in r²SCAN+rVV10. Its faces have over 11 μC/cm² of uncancelled charge. Any faces with which it leaves its phase are passed over, so its faces needn't be those that it has at other thicknesses. The bare film that its change counts from is only metastable, 0.21 J/m² over one that has left the phase, in r²SCAN+rVV10.", "r²SCAN+rVV10": 1.85, "r²SCAN": 1.86, "PBEsol": 1.69, "LDA": 1.69}, {"member": "n = 2", "note": "A film that we count as having left this phase is 0.17 J/m² lower in r²SCAN+rVV10. Its faces have over 11 μC/cm² of uncancelled charge. Any faces with which it leaves its phase are passed over, so its faces needn't be those that it has at other thicknesses. The bare film that its change counts from is only metastable, 0.21 J/m² over one that has left the phase, in r²SCAN+rVV10.", "r²SCAN+rVV10": 1.03, "r²SCAN": 1.03, "PBEsol": 0.93, "LDA": 0.94}, {"member": "n = 3", "note": "A film that we count as having left this phase is 0.04 J/m² lower in r²SCAN+rVV10. Its faces have over 11 μC/cm² of uncancelled charge. It lies on another cut of the crystal than the one that breaks the fewest bonds, on which it ended higher or left its phase. Its cut leaves part of a rumpled layer on each face, so each of its layers here joins parts of two. Like films may lie on either cut, and a difference between them can be mainly due to that. The bare film that its change counts from lies on another cut of the crystal, so that change includes rearranging the film from one cut to the other. The bare film that its change counts from is only metastable, 0.21 J/m² over one that has left the phase, in r²SCAN+rVV10.", "r²SCAN+rVV10": 2.55, "r²SCAN": 2.55, "PBEsol": 2.34, "LDA": 2.34}], "agreement": {"margin": 0.05, "all methods": {"on_each_member's_sign": {"agree": 3, "disagree": 0}, "on_each_pair's_order": {"agree": 3, "disagree": 0}}, "r²SCAN against r²SCAN+rVV10": {"on_each_member's_sign": {"agree": 3, "disagree": 0}, "on_each_pair's_order": {"agree": 3, "disagree": 0}, "mean_difference": 0.00333, "mean_absolute_difference_as_percent_of_the_mean_size": 0.2, "mean_absolute_difference_in_changes_between_members_as_percent_of_their_mean_size": 0.7}, "PBEsol against r²SCAN+rVV10": {"on_each_member's_sign": {"agree": 3, "disagree": 0}, "on_each_pair's_order": {"agree": 3, "disagree": 0}, "mean_difference": -0.157, "mean_absolute_difference_as_percent_of_the_mean_size": 8.7, "mean_absolute_difference_in_changes_between_members_as_percent_of_their_mean_size": 7.2}, "LDA against r²SCAN+rVV10": {"on_each_member's_sign": {"agree": 3, "disagree": 0}, "on_each_pair's_order": {"agree": 3, "disagree": 0}, "mean_difference": -0.153, "mean_absolute_difference_as_percent_of_the_mean_size": 8.5, "mean_absolute_difference_in_changes_between_members_as_percent_of_their_mean_size": 7.9}}}, {"quantity": "the polar shift in the film's middle, as a percentage of the crystal's", "methods_and_checks": ["Single points, in VASP unless another code is named, on r²SCAN+rVV10 structures that the learned potential PET-MAD searched, at 0 K with static nuclei. One-shot HSE06 is HSE06's energy and levels on r²SCAN+rVV10's orbitals, without self-consistency. It hasn't been checked against measurements. A search with twice the effort, from another seed, found a lower form, by over 0.02 J/m², in 3 of 34 films with an ending or moved ions that keep their phase. The largest gain was 0.09 J/m², or 8% of their mean surface energy. The records give the forms so found, but a film with no such start may have missed as much."], "members": [{"member": "n = 1", "note": "A film that we count as having left this phase is 0.17 J/m² lower in r²SCAN+rVV10. Its faces have over 11 μC/cm² of uncancelled charge. Any faces with which it leaves its phase are passed over, so its faces needn't be those that it has at other thicknesses. The bare film that its change counts from is only metastable, 0.21 J/m² over one that has left the phase, in r²SCAN+rVV10.", "r²SCAN+rVV10": 51.0}, {"member": "n = 2", "note": "A film that we count as having left this phase is 0.17 J/m² lower in r²SCAN+rVV10. Its faces have over 11 μC/cm² of uncancelled charge. Any faces with which it leaves its phase are passed over, so its faces needn't be those that it has at other thicknesses. The bare film that its change counts from is only metastable, 0.21 J/m² over one that has left the phase, in r²SCAN+rVV10.", "r²SCAN+rVV10": 49.0}, {"member": "n = 3", "note": "A film that we count as having left this phase is 0.04 J/m² lower in r²SCAN+rVV10. Its faces have over 11 μC/cm² of uncancelled charge. It lies on another cut of the crystal than the one that breaks the fewest bonds, on which it ended higher or left its phase. Its cut leaves part of a rumpled layer on each face, so each of its layers here joins parts of two. Like films may lie on either cut, and a difference between them can be mainly due to that. The bare film that its change counts from lies on another cut of the crystal, so that change includes rearranging the film from one cut to the other. The bare film that its change counts from is only metastable, 0.21 J/m² over one that has left the phase, in r²SCAN+rVV10.", "r²SCAN+rVV10": 62.0}]}]}